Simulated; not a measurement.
{"formula": "MgZrRhAl", "space_group": "F-43m", "property": "elastic stiffness", "method": {"name": "r²SCAN, from the stresses under strains of about 1% with the atoms relaxed, at 0 K", "program": "our DFT code", "known_error": "In our tests of r²SCAN on semiconductors and insulators without moments, the bulk modulus was typically 6% from the measured one (167 crystals), and the shear modulus 4%, mostly too high (57)."}, "notes": ["The constants are the independent ones, in Voigt's notation.", "The first three moduli are a polycrystal's, as Hill's means of Reuss's and Voigt's bounds, and they give the sound speeds and the Debye temperature. The hydrostatic bulk modulus is a single crystal's, in the limit of zero pressure. The minimum conductivity is Cahill's estimate of what vibrations alone would carry in the same solid fully disordered, at high temperature, and isn't the crystal's.", "An elastically stable crystal can still have unstable vibrations.", "The remaining notes are on the crystal's structure and ground state.", "In an intermetallic compound, boride, carbide or silicide of a transition metal, the gap in r²SCAN can be too wide as well as too narrow."], "values": {"bulk_modulus_GPa": 133, "shear_modulus_GPa": 60.3, "young_modulus_GPa": 157, "poisson_ratio": 0.3, "elastically_stable": true, "elastic_constants_GPa": {"C11": 176, "C12": 111, "C44": 91.4}, "density_g_per_cm3": 6.13, "hydrostatic_bulk_modulus_GPa": 133, "bulk_modulus_bounds_GPa": [133, 133], "shear_modulus_bounds_GPa": [52.8, 67.8], "universal_anisotropy_index": 1.4, "bulk_over_shear_modulus": 2.2, "young_moduli_along_x_y_z_GPa": [89.8, 89.8, 89.8], "linear_compressibilities_along_x_y_z_per_TPa": [2.51, 2.51, 2.51], "longitudinal_sound_speed_km_per_s": 5.9, "transverse_sound_speed_km_per_s": 3.14, "mean_sound_speed_km_per_s": 3.5, "debye_temperature_K": 409, "minimum_lattice_thermal_conductivity_W_per_m_K": 1.0}, "structure": {"cell": {"a": 6.43}, "sites": [["Mg", "4a", 0, 0, 0], ["Zr", "4c", 0.25, 0.25, 0.25], ["Rh", "4b", 0.5, 0.5, 0.5], ["Al", "4d", 0.75, 0.75, 0.75]], "relaxed_in": "r²SCAN", "starting_structure": "a calculated one from the Open Quantum Materials Database"}, "ground_state": {"method": "r²SCAN", "program": "our DFT code", "energy_above_hull_meV_per_atom": 53, "magnetic_order": "none"}, "repeats": [{"of": "small strains", "report": ["VASP relaxed and strained the crystal again, in r²SCAN.", "Elastic constants in GPa (atoms relaxed under strains of about 1%): C₁₁ = 177, C₁₂ = 112, C₄₄ = 91.5.", "A polycrystal, by Hill's mean: bulk modulus 133 GPa, shear modulus 60.5 GPa, Young's modulus 158 GPa, Poisson's ratio 0.30."], "run_times": {"this_calculation": ["The learned potential PET-OMat, finite-difference Hessian to precondition DFT's relaxation, 3 runs (4 atoms): 10 s each on 4 vCPUs (AMD EPYC), summing to 30 s."]}}], "run_times": {"this_property": ["Our DFT code, r²SCAN relaxation in a fixed cell for the elastic constants, 2 runs (4 atoms, 9×9×9 k-mesh, 4 steps): 25 to 27 s each on 4 vCPUs (AMD EPYC)."]}}